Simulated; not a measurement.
{"material": "amorphous SiO₂/largely crystalline HfO₂ with an oxide layer of 50% Gd and 50% Ge", "family": "dipole layers between amorphous silica and largely crystalline hafnia", "design": {"dopant": "Ge", "codopant": "Gd", "share": 50}, "added_cations_1e14_per_cm2": {"Gd": 3.63, "Ge": 3.63}, "method": "Learned potentials made this structure. NEP89 quenched the two films, and PET-MAD relaxed them, and then, with every mass set to 25 u, melted the middle of the stack at 5000 K, held it at 3200 K for 4.5 ps, cooled it to 1400 K in 9 ps and then to 100 K, and relaxed it. r²SCAN in VASP at 420 eV (PAW, Γ point, dipole correction) then relaxed it for up to 12 steps, towards 0.12 eV/Å. Atoms tagged 0 stayed where the potentials put them, and those tagged 2 moved as one body. A threshold shift is the vacuum step of a blank, which is the same stack with a layer of HfO₂, less this stack's. The learned potential is poor for open 4f shells, so it melted Y in place of Gd, and only the DFT relaxation tells the two apart. There Gd is trivalent, with its 4f electrons held in the core, so their levels are left out of the gap. Our DFT code has no PAW file of Eu, Gd or Yb with 4f in the core, so VASP calculated these cells. The undoped ones are our DFT code's.", "check_against_measurements": "This method missed its check: for six elements, differences between mean shifts were 0.32 V off, where 0.25 was allowed and predicting no change gives 0.44. That supports a large change's direction, and not its size. The other quantities are unchecked. Measured with Gd alone, in other stacks: about −0.35 V from a cap of unknown dose, though +0.11 V without the gate's silicon overlayer (Caraveo-Frescas et al., Applied Physics Letters, 2012). No measured shift was compared for Ge.", "limits": "There is no silicon channel, gate metal or fixed charge, and the layer was put at the interface by hand. The potentials have no explicit long-range electrostatics. PET-MAD's energies favour large dipoles more than r²SCAN's do, so it probably exaggerates differences between layers. The slab's free faces can set its gap. The melt's height is fixed by an assumed volume for each oxide, which the added thickness mostly repeats.", "note": "This is one small glass. Its step scatters from glass to glass by 0.6 to 1.2 V, depending on the layer, so only the mean of many is a prediction. A state's shares are of its weight inside VASP's PAW spheres, and another division would give other shares.", "zero_of_the_shifts": "The blank only adds HfO₂ to HfO₂, which should shift nothing, yet its vacuum step lies 0.26 ± 0.05 V from that of the stack with no layer, for an unknown cause. So the zero of these shifts is unsure by about that much, and those from the blank were mostly more negative than the measured ones.", "threshold_shift_of_all_cells_V": {"mean": -0.28, "standard_error": 0.069, "cells": 125, "mean_from_the_stack_with_no_layer": -0.024}, "r2SCAN": {"vacuum_step_hafnia_less_silica_eV": -1.637, "slab_gap_eV": 3.826, "highest_filled_state_shares": {"O": 0.95, "Si": 0.0, "Hf": 0.05, "Ge": 0.0, "Gd": 0.01}, "lowest_empty_state_shares": {"O": 0.43, "Si": 0.0, "Hf": 0.15, "Ge": 0.38, "Gd": 0.03}, "threshold_shift_V": -0.023, "largest_force_left_eV_per_angstrom": 0.318, "dopants": {"Gd": {"effective_coordination_number": 5.46, "oxygen_bond_angstrom": 2.284, "share_of_its_oxygens_on_Si": 0.27, "share_of_its_oxygens_on_Hf": 0.77}, "Ge": {"effective_coordination_number": 4.25, "oxygen_bond_angstrom": 1.812, "share_of_its_oxygens_on_Si": 0.13, "share_of_its_oxygens_on_Hf": 0.73}}, "Si_O_Si_bridges": 44, "oxygens_on_one_Si": 8, "O_O_bonds": 0}, "structure_from_the_learned_potentials": {"cell_angstrom": [10.5, 10.5, 29.0], "elements": "O O O O O O Si O O O O Si O Si O O O O O O Si Si O O O Si O O Si Si O O Si O O O Si Si O O O Si O Si O Si O O O O O Si Si Si O O Si Si O Si O Si O Si O O O Si O O O Si O Hf Hf O O Hf O Hf Hf O O Hf O O Hf O O O O O Hf Hf Hf O O O O O O Hf O Hf O O O Hf O Hf O Hf Hf Hf O O Hf O O O O O O Hf O O O O O O O O Hf O O O Hf Hf O O Hf Hf O O Ge Ge O Gd Ge Ge O O O O Gd O Gd O O O O O O O Gd O", "tags": "0111001010010010101010111001010000101100101101000110011100100100110111011222112211222222211111112221222212221112211111212111122211211221212221111111111111111111111111", "positions_angstrom": [[5.513, 0.102, 5.456], [9.642, 0.611, 9.677], [10.447, 6.492, 12.024], [6.002, 7.016, 10.463], [1.048, 9.253, 6.219], [4.401, 6.578, 8.344], [4.332, 3.256, 9.548], [0.268, 1.223, 5.414], [6.407, 2.508, 11.775], [9.171, 1.807, 7.401], [7.974, 6.078, 5.286], [5.472, 3.854, 12.16], [6.774, 4.021, 6.265], [9.333, 6.546, 8.028], [8.132, 0.384, 11.868], [2.059, 8.61, 8.533], [9.738, 8.865, 10.949], [5.366, 3.629, 8.346], [9.333, 6.623, 9.638], [2.837, 3.448, 8.906], [5.108, 7.694, 9.301], [8.251, 4.642, 6.065], [4.547, 4.217, 10.857], [8.045, 7.166, 11.993], [6.379, 5.182, 12.35], [6.03, 10.327, 8.47], [4.247, 4.987, 6.302], [6.464, 0.275, 9.931], [10.263, 1.562, 8.553], [2.495, 8.612, 10.108], [8.074, 7.434, 7.473], [4.642, 2.486, 6.047], [9.298, 1.867, 5.78], [9.106, 3.44, 5.343], [0.092, 0.862, 14.925], [2.879, 0.58, 5.955], [5.709, 1.118, 11.101], [1.448, 5.99, 11.718], [4.71, 0.629, 7.929], [7.489, 8.835, 5.36], [2.531, 0.625, 13.185], [4.408, 0.924, 6.339], [2.133, 7.289, 11.001], [1.707, 0.737, 11.773], [7.22, 0.104, 7.416], [1.667, 4.874, 14.585], [5.75, 8.758, 8.233], [9.016, 5.047, 7.454], [2.831, 7.26, 6.398], [1.91, 2.184, 11.077], [2.09, 10.0, 10.805], [1.318, 0.357, 6.335], [1.547, 7.996, 7.125], [1.591, 3.339, 9.976], [2.107, 5.43, 13.103], [1.415, 4.771, 10.671], [7.268, 7.373, 6.04], [4.265, 6.544, 6.722], [5.885, 7.656, 13.253], [5.257, 3.793, 6.734], [1.049, 0.831, 7.872], [6.483, 6.771, 12.005], [5.643, 7.14, 6.08], [7.098, 10.354, 5.804], [4.49, 1.789, 10.246], [4.101, 8.626, 10.147], [0.276, 7.023, 7.408], [9.466, 10.468, 11.156], [2.856, 4.368, 15.566], [0.24, 2.972, 9.186], [8.124, 0.929, 5.142], [9.382, 7.307, 11.118], [2.056, 1.946, 19.332], [0.43, 1.942, 23.427], [0.43, 7.197, 23.425], [5.683, 3.096, 23.848], [7.468, 2.322, 18.228], [7.416, 6.161, 19.821], [9.184, 8.347, 23.85], [9.181, 9.782, 22.321], [0.409, 0.768, 19.746], [9.126, 10.019, 20.195], [2.175, 8.345, 23.851], [7.43, 7.199, 23.43], [7.43, 0.693, 21.84], [3.929, 0.693, 21.838], [2.18, 4.531, 22.328], [5.681, 8.346, 23.858], [9.181, 5.905, 23.799], [7.43, 4.907, 18.302], [2.542, 1.84, 15.735], [8.794, 7.888, 16.762], [4.399, 2.678, 15.382], [2.173, 8.708, 18.544], [7.39, 0.851, 19.692], [5.567, 2.118, 19.857], [7.434, 3.419, 22.034], [3.93, 5.944, 21.843], [0.433, 5.936, 21.846], [6.116, 3.749, 16.145], [0.432, 3.41, 22.036], [3.93, 7.195, 23.43], [5.677, 0.655, 23.795], [2.179, 9.78, 22.32], [4.053, 4.816, 18.256], [0.43, 8.66, 22.027], [2.183, 5.903, 23.8], [5.682, 4.536, 22.324], [4.298, 2.393, 17.559], [3.891, 0.96, 19.644], [7.793, 5.869, 14.87], [5.68, 9.784, 22.326], [9.184, 4.534, 22.327], [3.963, 6.191, 19.665], [10.478, 2.437, 17.212], [9.058, 7.391, 19.378], [9.109, 3.564, 18.488], [5.667, 10.131, 20.082], [2.178, 3.092, 23.856], [5.706, 4.825, 20.224], [3.931, 3.418, 22.039], [9.096, 4.442, 16.517], [9.383, 2.052, 19.824], [0.606, 6.102, 19.762], [3.714, 7.536, 18.113], [9.179, 0.652, 23.794], [3.931, 8.667, 22.041], [0.43, 0.686, 21.842], [8.438, 2.712, 14.825], [9.245, 4.846, 20.192], [7.429, 5.945, 21.846], [0.34, 4.87, 18.137], [5.731, 3.586, 18.432], [9.181, 3.094, 23.853], [5.678, 5.904, 23.798], [2.174, 7.399, 20.091], [7.431, 1.949, 23.423], [10.09, 6.287, 16.686], [7.429, 8.667, 22.039], [2.179, 0.65, 23.792], [3.929, 1.945, 23.424], [7.235, 7.875, 14.946], [2.134, 10.036, 20.203], [7.608, 9.862, 18.204], [1.827, 0.503, 14.875], [10.184, 2.505, 15.459], [0.781, 7.292, 17.954], [4.505, 9.583, 14.101], [7.662, 4.259, 15.501], [9.105, 8.91, 18.391], [7.84, 9.574, 14.41], [0.152, 0.553, 12.112], [5.642, 8.474, 15.859], [0.2, 9.807, 18.248], [7.295, 0.964, 13.684], [2.584, 9.502, 15.253], [2.281, 3.504, 17.739], [5.392, 0.189, 12.367], [5.852, 7.298, 19.503], [2.162, 4.846, 20.135], [5.289, 0.963, 14.946], [0.833, 6.117, 15.253], [4.765, 3.459, 13.548], [3.674, 10.152, 18.165], [5.467, 8.897, 18.024], [0.571, 3.64, 14.454]]}, "structure_after_r2SCAN": {"cell_angstrom": [10.5, 10.5, 29.0], "elements": "O O O O O O Si O O O O Si O Si O O O O O O Si Si O O O Si O O Si Si O O Si O O O Si Si O O O Si O Si O Si O O O O O Si Si Si O O Si Si O Si O Si O Si O O O Si O O O Si O Hf Hf O O Hf O Hf Hf O O Hf O O Hf O O O O O Hf Hf Hf O O O O O O Hf O Hf O O O Hf O Hf O Hf Hf Hf O O Hf O O O O O O Hf O O O O O O O O Hf O O O Hf Hf O O Hf Hf O O Ge Ge O Gd Ge Ge O O O O Gd O Gd O O O O O O O Gd O", "tags": "0111001010010010101010111001010000101100101101000110011100100100110111011222112211222222211111112221222212221112211111212111122211211221212221111111111111111111111111", "positions_angstrom": [[5.513, 0.102, 5.456], [9.631, 0.599, 9.644], [10.448, 6.584, 11.986], [6.015, 7.032, 10.424], [1.048, 9.253, 6.219], [4.401, 6.578, 8.344], [4.337, 3.295, 9.539], [0.268, 1.223, 5.414], [6.452, 2.715, 11.735], [9.171, 1.807, 7.401], [7.974, 6.078, 5.286], [5.421, 3.982, 12.086], [6.774, 4.021, 6.265], [9.333, 6.546, 8.028], [8.035, 0.734, 11.714], [2.059, 8.61, 8.533], [9.536, 8.956, 11.001], [5.366, 3.629, 8.346], [9.314, 6.678, 9.639], [2.837, 3.448, 8.906], [5.094, 7.707, 9.287], [8.251, 4.642, 6.065], [4.544, 4.357, 10.768], [8.024, 7.162, 12.027], [6.275, 5.316, 12.449], [6.03, 10.327, 8.47], [4.247, 4.987, 6.302], [6.45, 0.265, 9.93], [10.263, 1.562, 8.553], [2.507, 8.72, 10.073], [8.074, 7.434, 7.473], [4.642, 2.486, 6.047], [9.298, 1.867, 5.78], [9.106, 3.44, 5.343], [0.01, 1.305, 14.925], [2.879, 0.58, 5.955], [5.872, 1.246, 11.097], [1.434, 6.092, 11.581], [4.71, 0.629, 7.929], [7.489, 8.835, 5.36], [2.397, 0.582, 13.219], [4.408, 0.924, 6.339], [2.06, 7.403, 10.889], [1.638, 0.798, 11.766], [7.22, 0.104, 7.416], [1.774, 5.174, 14.38], [5.75, 8.758, 8.233], [9.016, 5.047, 7.454], [2.831, 7.26, 6.398], [1.898, 2.268, 11.136], [2.099, 10.11, 10.769], [1.318, 0.357, 6.335], [1.547, 7.996, 7.125], [1.584, 3.376, 9.97], [2.256, 5.628, 12.895], [1.365, 4.848, 10.57], [7.268, 7.373, 6.04], [4.265, 6.544, 6.722], [5.866, 7.872, 13.13], [5.257, 3.793, 6.734], [1.049, 0.831, 7.872], [6.437, 6.87, 11.98], [5.643, 7.14, 6.08], [7.098, 10.354, 5.804], [4.576, 1.87, 10.283], [4.11, 8.661, 10.148], [0.276, 7.023, 7.408], [9.356, 10.573, 11.139], [2.97, 4.748, 15.375], [0.235, 2.962, 9.204], [8.124, 0.929, 5.142], [9.334, 7.369, 11.114], [2.225, 2.686, 19.061], [0.567, 2.701, 22.925], [0.568, 7.956, 22.923], [5.82, 3.854, 23.346], [7.624, 3.028, 17.802], [7.565, 6.867, 19.33], [9.322, 9.106, 23.348], [9.319, 10.541, 21.819], [0.553, 1.489, 19.195], [9.286, 10.718, 19.696], [2.313, 9.104, 23.349], [7.567, 7.957, 22.928], [7.567, 1.452, 21.338], [4.067, 1.452, 21.336], [2.318, 5.29, 21.826], [5.818, 9.105, 23.355], [9.318, 6.663, 23.296], [7.64, 5.616, 17.773], [2.603, 2.154, 15.51], [8.839, 8.456, 16.421], [4.394, 2.977, 15.254], [2.303, 9.445, 17.843], [7.547, 1.561, 19.247], [5.766, 2.832, 19.463], [7.571, 4.178, 21.532], [4.068, 6.703, 21.341], [0.571, 6.694, 21.343], [6.172, 4.26, 15.791], [0.569, 4.169, 21.534], [4.067, 7.954, 22.927], [5.815, 1.414, 23.293], [2.317, 10.539, 21.818], [4.271, 5.554, 17.838], [0.568, 9.418, 21.525], [2.321, 6.661, 23.298], [5.819, 5.294, 21.822], [4.37, 3.037, 17.375], [4.04, 1.694, 19.176], [8.15, 6.331, 14.832], [5.817, 10.542, 21.824], [9.322, 5.292, 21.825], [4.096, 6.987, 19.172], [10.677, 2.903, 17.193], [9.228, 8.099, 18.991], [9.251, 4.196, 18.224], [5.831, 10.856, 19.636], [2.316, 3.851, 23.354], [5.921, 5.537, 19.744], [4.068, 4.177, 21.537], [9.35, 4.681, 16.147], [9.445, 2.726, 19.544], [0.706, 6.946, 19.28], [3.864, 8.238, 17.584], [9.317, 1.411, 23.292], [4.069, 9.425, 21.538], [0.567, 1.445, 21.34], [8.491, 3.111, 14.566], [9.318, 5.579, 19.766], [7.567, 6.704, 21.344], [0.36, 5.567, 17.778], [5.891, 4.285, 18.049], [9.318, 3.853, 23.351], [5.816, 6.663, 23.296], [2.3, 8.146, 19.503], [7.568, 2.708, 22.921], [10.091, 6.796, 16.277], [7.567, 9.426, 21.537], [2.316, 1.409, 23.29], [4.067, 2.704, 22.922], [7.37, 8.244, 14.628], [2.206, 10.742, 19.652], [7.786, 10.619, 17.71], [1.704, 0.802, 14.907], [10.218, 3.018, 15.399], [0.842, 7.941, 17.406], [4.438, 9.9, 14.04], [7.783, 4.654, 15.248], [9.244, 9.598, 17.933], [8.157, 9.81, 14.017], [0.08, 0.588, 12.09], [5.828, 8.96, 15.524], [0.319, 10.486, 17.728], [7.394, 1.249, 13.702], [2.389, 9.851, 15.601], [2.402, 4.346, 17.6], [5.467, 0.395, 12.407], [5.984, 8.004, 19.067], [2.286, 5.62, 19.616], [5.354, 1.251, 14.962], [0.913, 6.444, 14.954], [4.597, 3.524, 13.371], [3.848, 10.865, 17.729], [5.654, 9.632, 17.61], [0.716, 3.92, 14.264]]}, "run_times": ["melt and quench of 2 cells with the learned potential PET-MAD, 64 runs (166 atoms): 2,104 to 4,694 s each on 4 vCPUs (AMD EPYC, Intel Xeon).", "r²SCAN relaxation in VASP, 128 runs (166 atoms): 551 to 18,823 s each on 16 vCPUs (AMD EPYC, Intel Xeon).", "HSE06 single point in VASP, 4 runs (166 atoms): 1,430 to 2,333 s each on 16 vCPUs (AMD EPYC, Intel Xeon)."]}